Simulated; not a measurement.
{"formula": "ZnIn2SnP4", "space_group": "I-42m", "property": "point defect", "of": {"defect": "Mg on In's site"}, "method": {"name": "r²SCAN supercell at one k-point, searched from several starting structures in PBEsol, corrected for its size, and set against HSE06's band edges", "program": "VASP 6.6.1, with our DFT code for the band edges and the permittivity, and pydefect 0.10.1 for the correction", "known_error": "Twenty-four acceptors' levels were 0.26 eV from measured ones on average, and mostly too deep; formation energies were 0.5 eV off for Schottky and Frenkel pairs, nearly all in halides, and a like calculation of neutral oxygen vacancies was 0.8 eV off."}, "notes": ["Charges from +1 to −1 were calculated, in a supercell of 48 atoms whose images lie 10.8 Å apart. There, at one mean-value k-point, away from Γ, VASP relaxed ten defect structures with PBEsol, and then, with r²SCAN, the best at each charge that the defect held. A relaxation stops, often at its first step in the second functional, once it is predicted to gain under 4 meV more in the first or 8 meV in the second, and that gain is counted. One that runs out of steps may have up to 50 meV left. The size correction (after Kumagai and Oba) uses a static permittivity of 12.8.", "Only the nearest neighbours are listed, so longer bonds may be left out."], "caution": "Some of these results are doubtful; see the notes after them.", "values": {"host_band_gap_eV": 1.46, "stable_charges": [0, -1], "transition_levels": [{"charges": "0/-1", "above_valence_band_eV": 0.03, "below_conduction_band_eV": 1.42, "kind": "shallow acceptor"}], "formation_energy_with_fermi_level_at_valence_band_top_eV": {"0": 1.15, "-1": 1.19}, "formation_energy_with_fermi_level_in_mid_gap_eV": 0.46, "growth_for_these_energies": {"favours_the_defect": "most", "chemical_potentials_from_elements_at_0_K_eV": {"Mg": -1.25, "In": -0.57}, "in_equilibrium_with": ["the phases into which the crystal would decompose, in its place", "solid InP from the Materials Project", "solid Mg₃P₂ from the Materials Project", "solid MgP₄ from the Materials Project"]}}, "structure": {"cell": {"a": 5.775, "c": 11.587}, "sites": [["Zn", "2a", 0, 0, 0], ["In", "4d", 0, 0.5, 0.25], ["Sn", "2b", 0, 0, 0.5], ["P", "8i", 0.2401, 0.2401, 0.1189]], "relaxed_in": "r²SCAN", "starting_structure": "a calculated one, made by putting other elements into a structure from the Materials Project or the Crystallography Open Database and relaxing it with the learned potential PET-OMat"}, "ground_state": {"method": "r²SCAN", "program": "our DFT code", "energy_above_hull_meV_per_atom": 8, "magnetic_order": "none"}, "notes_on_the_results": {"notes": ["Aligned by the mean electrostatic potential, HSE06's valence-band top lies 0.26 eV below r²SCAN's, and its conduction-band bottom 0.12 eV above r²SCAN's, whose gap is 1.08 eV with the supercell's settings. These values leave out spin–orbit coupling, which narrows the ground state's gap by 0.03 eV. Unless it is said below, a deep level stays put while those edges move, so its depth changes by that edge's shift.", "The level (0/−1) is shallow: no deeper state of its hole was found by a search that began in PBEsol, and a hydrogen-like model with a calculated band mass of 0.41 free-electron masses binds it by roughly 0.034 eV.", "At a charge of −1, it has 4 P at 2.51 Å, where In had 4 P at 2.55 Å.", "These energies put the crystal 8 meV per atom above its competing phases of other formulas, which is within the functional's error, so it is taken as level with them, which narrows the chemical potentials' range or fixes them.", "With the Fermi level at the valence-band top, the formation energy is 1.98 eV at a charge of +1. By these runs that charge is never stable, and in a larger cell the defect may not keep it.", "With the Fermi level less than 0.27 eV below the conduction-band bottom its energy is below zero, so it would form until it had pushed the Fermi level back.", "The remaining notes are on the crystal's structure and ground state.", "At its size, the gap in r²SCAN is typically 20 to 40% too narrow, by our tests, and can be under half the real one."]}, "run_times": {"this_property": ["Our DFT code, r²SCAN single point (8 atoms, 75 k-points): 7 s on 4 vCPUs (AMD EPYC).", "Our DFT code, HSE06 single point with band energies (8 atoms, 75 k-points, bands at 3 k-points): 55 s on 16 vCPUs (AMD EPYC).", "Our DFT code, r²SCAN single point with band energies (8 atoms, 5×5×5 k-mesh, bands at 4 k-points): 8 s on 4 vCPUs (AMD EPYC).", "Our DFT code, r²SCAN DFPT Γ-point phonons, permittivity and Born charges with their ground state (8 atoms, 147 k-points, 8×8×8 k-mesh for the density and further k-points of its own for the field's response): 92 s on 16 vCPUs (AMD EPYC).", "pydefect, finite-size charge corrections, 9 runs: 3 s each on 4 vCPUs (AMD EPYC), summing to 27 s.", "Its runs, timed or not, include those on the perfect crystal, and any on an element, but not those behind its hull of competing phases."]}}